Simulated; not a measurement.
{"formula": "LaScS3", "space_group": "Pnma", "property": "Seebeck coefficient against doping and temperature", "of": {"carriers": "holes"}, "method": {"name": "Boltzmann equation at a constant relaxation time, on r²SCAN's bands with spin–orbit coupling", "program": "The DFT code and BoltzTraP2 26.3.1", "known_error": "In our only tests with gaps over 1 eV in r²SCAN, on three oxides and TiCoSb, whose gaps reach 2.2 eV, it fell short of all 14 measured coefficients, typically by a third. Our checks add no k-points between the lines that a note describes, so a value can occasionally be off by several times what they show, above all where many bands cross near an edge, as in a supercell."}, "notes": ["Each mass is that of one parabolic band with as many holes and the same conductivity or Seebeck coefficient.", "The values without an axis are for grains of all orientations side by side.", "While one sign of carrier conducts, the coefficient depends on how the relaxation time changes with energy, and not on its length. The second set of values has scattering in proportion to the density of states, which in doped crystals missed measurements by more, nearly always falling short, and sometimes had the wrong sign.", "Doping only moves the Fermi level in the static crystal's bands, which is crude at 10²¹ per cm³. Phonon drag and polarons are left out, and whether the crystal can be so doped or so heated isn't calculated.", "The remaining notes are on the crystal's structure and ground state.", "The gap in r²SCAN is typically 20 to 30% too narrow, by our tests."], "structure": {"cell": {"a": 7.205, "b": 9.639, "c": 6.588}, "sites": [["La", "4c", 0.0929, 0.25, 0.4677], ["Sc", "4a", 0, 0, 0], ["S", "4c", 0.468, 0.25, 0.6172], ["S", "8d", 0.1897, 0.558, 0.6825]], "relaxed_in": "r²SCAN", "starting_structure": "a calculated one from the Materials Project"}, "values": {"net_doping_per_cm3": [1e+18, 1e+19, 1e+20, 1e+21], "seebeck_coefficient_microvolt_per_K": {"300 K": [436, 244, 97, 51], "600 K": [557, 361, 190, 94], "900 K": [645, 448, 264, 127]}, "seebeck_coefficient_with_scattering_by_density_of_states_microvolt_per_K": {"300 K": [377, 186, 35, 3], "600 K": [470, 273, 95, 7], "900 K": [537, 340, 152, 23]}, "seebeck_coefficient_by_axis_microvolt_per_K": {"a": {"300 K": [447, 256, 116, 61], "600 K": [588, 393, 222, 110], "900 K": [680, 483, 296, 144]}, "b": {"300 K": [430, 238, 83, 36], "600 K": [535, 339, 163, 68], "900 K": [613, 416, 230, 100]}, "c": {"300 K": [446, 255, 115, 59], "600 K": [583, 388, 217, 108], "900 K": [674, 477, 290, 141]}}, "conductivity_over_relaxation_time_1e18_per_ohm_m_s": {"300 K": [0.047, 0.46, 3.8, 23], "600 K": [0.037, 0.36, 3.2, 21], "900 K": [0.028, 0.28, 2.6, 19]}, "conductivity_over_relaxation_time_by_axis_1e18_per_ohm_m_s": {"a": {"300 K": [0.027, 0.26, 2.5, 22], "600 K": [0.025, 0.24, 2.4, 21], "900 K": [0.022, 0.22, 2.2, 19]}, "b": {"300 K": [0.089, 0.86, 6.6, 26], "600 K": [0.062, 0.61, 5.1, 24], "900 K": [0.042, 0.42, 3.7, 21]}, "c": {"300 K": [0.025, 0.25, 2.3, 19], "600 K": [0.023, 0.23, 2.2, 19], "900 K": [0.02, 0.2, 2.0, 17]}}, "undoped_seebeck_coefficient_microvolt_per_K": {"900 K": 323}, "undoped_seebeck_coefficient_with_scattering_by_density_of_states_microvolt_per_K": {"900 K": 936}, "undoped_seebeck_coefficient_by_axis_microvolt_per_K": {"a": {"900 K": null}, "b": {"900 K": 514}, "c": {"900 K": 316}}, "undoped_conductivity_over_relaxation_time_1e18_per_ohm_m_s": {"900 K": 2e-05}, "undoped_conductivity_over_relaxation_time_by_axis_1e18_per_ohm_m_s": {"a": {"900 K": 1.9e-05}, "b": {"900 K": 2.7e-05}, "c": {"900 K": 1.4e-05}}, "undoped_carriers_of_each_sign_per_cm3": {"900 K": 450000000000000.0}, "fermi_level_below_the_valence_band_top_eV": {"300 K": [-0.07, 0.0, 0.1, 0.3], "600 K": [-0.2, -0.08, 0.06, 0.28], "900 K": [-0.37, -0.19, 0.0, 0.24]}, "conductivity_mass_in_electron_masses": {"300 K": [0.6, 0.61, 0.75, 1.2], "600 K": [0.77, 0.78, 0.88, 1.3], "900 K": [1.0, 1.0, 1.1, 1.5]}, "seebeck_mass_in_electron_masses": {"300 K": [0.64, 0.65, 0.75, 1.7], "600 K": [0.82, 0.83, 0.95, 1.7], "900 K": [1.1, 1.1, 1.2, 1.6]}, "highest_power_factor_over_relaxation_time_1e10_W_per_m_K2_s": {"300 K": 5.8, "600 K": 19, "900 K": 31}, "doping_at_that_power_factor_per_cm3": {"300 K": 1e+21, "600 K": 1e+21, "900 K": 1e+21}, "seebeck_coefficient_at_that_power_factor_microvolt_per_K": {"300 K": 51, "600 K": 94, "900 K": 129}, "with_a_coefficient_of_at_least_100_microvolt_per_K": {"highest_power_factor_over_relaxation_time_1e10_W_per_m_K2_s": {"300 K": 3.6, "600 K": 18}, "doping_at_that_power_factor_per_cm3": {"300 K": 5e+19, "600 K": 8e+20}, "seebeck_coefficient_at_that_power_factor_microvolt_per_K": {"300 K": 126, "600 K": 101}}, "gap_of_these_bands_eV": 2.05}, "ground_state": {"method": "r²SCAN", "program": "dft", "energy_above_hull_meV_per_atom": 0, "magnetic_order": "none"}, "notes_on_the_results": {"notes": ["The bands have a gap of 2.05 eV, against a gap of 2.06 eV without spin–orbit coupling. r²SCAN puts empty f bands too low and filled ones too high, so these results would be unreliable if the narrow f bands of La lay near a band edge, which this calculation doesn't tell.", "Within 0.3 eV of their top, the valence bands have maxima at Γ (one valley), at Γ (one valley, 0.14 eV lower) and at Γ (one valley, 0.24 eV lower).", "The sums count the calculated bands' states within 1.2 eV of the band edges, with BoltzTraP2's limit on the Fermi function's argument (fd._FD_XMAX) set to 60. For the second set, our script finds the mean squared velocity at each energy in bins of 0.005 meV, on up to eight randomly shifted k-meshes.", "BoltzTraP2 interpolated the bands from 334 k-points that symmetry leaves distinct, and misses further points near the edges by about 2 meV. The crystal's lattice planes lie up to 9.6 Å apart, so each k-point near a band edge was put on a line of 12 across the zone, at right angles to those planes. As a check, the sums were repeated with lines of half as many, and with a Fourier series that is smoother from one line to the next, each time with other random shifts. That changes the given tables of Seebeck coefficients and conductivities by 3% or less, with a coefficient's size taken as at least 86 μV/K and at most 500. Any that it changes by over 5%, or doesn't give, is null, as is an axis's coefficient wherever its conductivity is. So is any mass or power factor that rests on one, or itself changes by over 10%, or whose best doping isn't settled.", "The undoped values hang on the gap, and the coefficient above all on the assumption that electrons and holes have the same relaxation time. At 900 K they hold only for a perfect crystal, since a real one's defects can outnumber so few carriers. At 300 and 600 K so few carriers cross the gap that they aren't given.", "The highest power factor is sought among the dopings of 10¹⁷ to 10²¹ per cm³ that give the coefficient the carriers' own sign, and leave the Fermi level within 0.5 eV of the gap. At 300 and 600 K it is still rising at one of those limits. At 300 and 600 K its coefficient is under 100 μV/K in size, so the carriers' own conduction of heat would leave a poor thermoelectric."]}, "run_times": {"this_property": ["r²SCAN+SOC single point with band energies, 3 runs (20 atoms, 24 k-points): from 34 s (bands at 33 k-points) to 75 s (bands at 85 k-points) on 16 vCPUs (AMD EPYC), summing to 2.4 min.", "r²SCAN+SOC single point with band energies, 2 runs (20 atoms, 24 k-points, bands at 113 k-points): 3.1 to 3.9 min each on 16 vCPUs (Intel Xeon).", "BoltzTraP2, band interpolation and Boltzmann transport, 3 runs (20 atoms, 22 bands): from 18 s (334 irreducible k-points) to 20 s (235 irreducible k-points) on 4 vCPUs (AMD EPYC), summing to 58 s.", "BoltzTraP2, band interpolation and search for valleys (20 atoms, 22 bands, 114 irreducible k-points): 3 s on 4 vCPUs (AMD EPYC).", "Together these used 2.6 vCPU-hours."]}}